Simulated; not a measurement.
{"formula": "NiRh3Ga4", "space_group": "Fmmm", "property": "plasma frequency and Fermi velocity", "method": {"name": "r²SCAN", "program": "The DFT code and BoltzTraP2 26.3.1", "known_error": "In our tests on 28 metals, its plasma frequencies missed the measured ones by 13% in the median and were mostly too high, most of all in the magnets Fe and FeSn, at 1.7 and 2.6 times the measured."}, "notes": ["BoltzTraP2 interpolated the bands from 840 irreducible k-points. The sums over the Fermi surface are at 300 K, without spin–orbit coupling. The plasma frequency is Drude's, unscreened. All electrons are taken to have one mean free path λ, which isn't calculated. Correlations that make electrons heavier are left out."], "values": {"plasma_frequency_eV": 5.58, "rms_fermi_velocity_1e5_m_per_s": 6.57, "resistivity_times_mean_free_path_1e-16_ohm_m2": 11.2, "lowest_plasma_frequency_eV": 4.19, "highest_plasma_frequency_eV": 7.05, "resistivity_times_mean_free_path_along_best_axis_1e-16_ohm_m2": 6.93, "resistivity_times_mean_free_path_along_worst_axis_1e-16_ohm_m2": 22.5}, "structure": {"cell": {"a": 5.786, "b": 6.376, "c": 11.476}, "sites": [["Ni", "4a", 0, 0, 0], ["Rh", "4b", 0, 0, 0.5], ["Rh", "8i", 0, 0, 0.2462], ["Ga", "16j", 0.25, 0.25, 0.1231]], "relaxed_in": "r²SCAN", "starting_structure": "a calculated one from the Alexandria database"}, "ground_state": {"method": "r²SCAN", "program": "dft", "energy_above_hull_meV_per_atom": 44, "magnetic_order": "none"}, "notes_on_the_results": {"notes": ["The plasma frequency is 7.05 eV along b, 5.12 along a and 4.19 along c, with a root mean square of 5.58. On their own k-mesh, these sums have 0.37 states per eV and atom at the Fermi level.", "The resistivity times λ is 6.93 × 10⁻¹⁶ Ω m² along b, 12.6 along a and 22.5 along c, with a harmonic mean of 11.2."]}, "run_times": {"this_property": ["r²SCAN single point with band energies (8 atoms, 432 k-points, bands at 129 k-points): 15 s on 4 vCPUs (AMD EPYC).", "r²SCAN single point with band energies, 4 runs (8 atoms, 432 k-points): from 10 s (bands at 320 k-points) to 15 s (bands at 840 k-points) on 16 vCPUs (AMD EPYC), summing to 49 s.", "BoltzTraP2, band interpolation and Boltzmann transport, 3 runs (8 atoms, 6 bands): from 11 s (129 irreducible k-points) to 16 s (320 irreducible k-points) on 4 vCPUs (AMD EPYC), summing to 41 s.", "Together these used 17 vCPU-minutes."]}}